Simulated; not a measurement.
{"material": "amorphous Si₃₄Te₆₆", "family": "selector and phase-change alloys", "design": {"base": "Te", "second": "Si", "second_percent": 34, "third": null, "third_percent": 0, "fourth": null, "fourth_percent": 0}, "nominal_atomic_percent": {"Si": 34.0, "Te": 66.0}, "method": "One cell of this glass, which learned potentials quenched from the melt and DFT then relaxed. One cell's values scatter about the glass's. The melts were cooled under a load, which was chosen to bring six trial glasses near their measured densities. So fast a quench leaves more disorder than a real glass has, and the composition may really crystallise or unmix. VASP then calculated the cells in r²SCAN+rVV10 at one k-point, without spin. A cell counts as relaxed if no force is over 0.15 eV/Å. A learned potential proposes how the ions follow a strain or a field, and directions in which it slides are pinned. That can leave one cell's modulus a fifth too high. The moduli are Voigt's averages, an upper bound. Neighbours are counted within 0.4 Å of the sum of their covalent radii but not across four-membered rings, and their means are over the atoms. The mean bond length averages each kind of bond's median. The formation energy is from the elements' crystals and molecules, whose runs had their own cutoff and k-meshes, with no correction. The electrons' responses are plain r²SCAN's. The spectrum is of independent electrons on a finer mesh, with the empty bands raised by HSE06's shift. Tauc's line is fitted where α is 100,000 to 400,000 per cm. The index is at 1550 nm, from that spectrum alone. The index leaves out the defects' absorption, below the Tauc gap or under 0.25 eV in r²SCAN. A nearly gapless cell's index can be a fifth from the others'.", "check_against_measurements": {"summary": "Against measurements on chalcogenide films and glasses, this method's mean error, and its root-mean-square error in a change, were: density 3% low and 4% (32 cases, and 1 with no value); Young's modulus 14% low and 20% (32 cases); index 7% high and 11% (18 cases); dielectric constant κ 4% high and 24% (8 cases, and 2 with no value); Tauc gap 22% low and 29% (27 cases). Over amorphous materials of all sorts, they were 1% high and 2% for 50 bond lengths, and 1% high and 13% for 53 coordination numbers. Between like materials the Tauc gap did no better than predicting no change. There were too few cases to judge dielectric constant κ. No formation energy or thermal conductivity was compared.", "properties": {"density": {"bar": "met", "least_change_taken_as_resolved": "10%"}, "Young's modulus": {"bar": "missed, with an error in a change of 20%, against a bar of 13% and 44% for predicting no change", "least_change_taken_as_resolved": "22%"}, "refractive index": {"bar": "missed, with an error in a change of 11%, against a bar of 3.5% and 22% for predicting no change", "least_change_taken_as_resolved": "13%"}, "mean bond length": {"bar": "missed, with an error in a change of 2.7% among films, against a bar of 2% and 22% for predicting no change", "least_change_taken_as_resolved": "4%"}, "mean coordination number": {"bar": "missed, with an error in a change of 13% (15% among films), against a bar of 10% and 69% for predicting no change", "least_change_taken_as_resolved": "17%"}}, "failed": {"Tauc gap, between like materials": "an error in a change of 29%, against a bar of 9% and 24% for predicting no change"}}, "atoms_in_the_cell": {"Si": 34, "Te": 66}, "density_g_per_cm3": 4.361, "youngs_modulus_gpa": 20.705, "mean_coordination": 2.68, "mean_bond_length_angstrom": 2.533, "formation_energy_ev_per_atom": 0.024, "static_dielectric_constant": 11.098, "refractive_index": 2.942, "tauc_gap_ev": 1.152, "bulk_modulus_gpa": 14.618, "shear_modulus_gpa": 8.19, "electronic_dielectric_constant": 8.224, "hse06_gap_between_levels_at_gamma_ev": 1.207, "failures": [], "structure_from_the_learned_potential": {"cubic_cell_side_angstrom": 15.193, "positions_angstrom": {"Si": [[3.649, 10.149, 7.668], [12.543, 7.715, 5.66], [9.929, 13.214, 9.323], [3.309, 1.007, 11.117], [0.361, 7.007, 7.84], [7.619, 6.315, 10.26], [10.493, 7.519, 6.825], [11.553, 9.9, 0.527], [14.517, 7.899, 11.521], [0.188, 3.229, 1.414], [10.187, 15.005, 5.892], [7.308, 3.418, 0.208], [5.153, 12.643, 9.798], [2.794, 12.977, 9.453], [8.013, 9.591, 0.557], [12.348, 15.156, 6.804], [2.565, 1.715, 3.755], [12.145, 1.423, 10.833], [3.606, 8.564, 5.943], [9.226, 9.225, 9.17], [0.287, 3.017, 12.801], [9.636, 3.434, 12.459], [14.567, 1.661, 5.221], [7.276, 2.08, 2.138], [7.126, 14.947, 7.229], [4.863, 1.159, 3.985], [6.338, 6.313, 0.993], [6.407, 14.645, 9.451], [14.901, 5.261, 13.342], [4.302, 8.878, 3.682], [2.308, 11.286, 1.591], [11.031, 9.223, 2.721], [2.207, 12.834, 13.303], [3.871, 6.619, 9.015]], "Te": [[12.979, 5.935, 11.874], [1.292, 15.021, 2.77], [12.792, 2.413, 6.909], [2.207, 8.859, 2.271], [2.667, 3.288, 11.989], [9.568, 5.299, 6.047], [5.277, 5.399, 10.737], [7.204, 8.804, 10.577], [8.569, 8.703, 2.874], [1.9, 0.114, 9.249], [9.796, 1.879, 2.5], [11.589, 12.456, 0.506], [14.317, 5.38, 0.601], [15.032, 13.058, 14.188], [13.628, 9.989, 12.65], [7.761, 4.855, 8.184], [13.596, 2.787, 3.175], [11.557, 11.101, 4.344], [13.762, 8.835, 15.13], [14.662, 8.939, 9.23], [3.356, 8.923, 9.875], [4.993, 14.687, 5.94], [6.216, 3.271, 4.105], [5.525, 1.721, 10.075], [0.093, 1.465, 14.78], [5.825, 11.63, 11.909], [5.101, 6.729, 6.821], [9.854, 9.017, 14.142], [11.716, 0.43, 13.087], [9.373, 12.897, 14.145], [1.361, 11.821, 11.166], [5.772, 0.073, 1.888], [1.909, 11.94, 7.329], [5.424, 6.62, 3.367], [13.597, 5.747, 6.847], [11.745, 3.083, 13.903], [3.767, 14.813, 13.182], [13.83, 9.902, 5.477], [8.5, 14.514, 10.871], [8.841, 5.825, 12.45], [12.296, 14.395, 9.332], [5.128, 4.535, 14.906], [8.718, 1.656, 6.753], [5.867, 11.347, 7.703], [1.213, 7.818, 5.607], [15.098, 12.059, 1.55], [2.466, 3.783, 2.297], [7.44, 12.053, 0.715], [8.673, 9.246, 6.714], [1.618, 2.423, 6.008], [7.891, 1.896, 13.473], [14.45, 2.397, 10.546], [8.917, 12.984, 6.901], [10.839, 10.997, 9.999], [6.021, 8.383, 14.817], [3.514, 11.134, 14.581], [3.39, 12.716, 3.377], [1.714, 5.244, 8.958], [5.681, 10.941, 3.457], [1.399, 7.068, 12.746], [10.3, 2.943, 10.066], [14.225, 14.328, 5.329], [8.711, 5.346, 1.118], [10.864, 7.317, 9.312], [10.065, 14.505, 3.433], [12.168, 7.006, 3.27]]}}, "structure_relaxed_by_dft": {"cubic_cell_side_angstrom": 15.284, "positions_angstrom": {"Si": [[3.717, 10.153, 7.62], [12.323, 7.772, 5.891], [9.947, 13.306, 9.384], [3.37, 1.015, 11.129], [0.353, 7.208, 7.719], [7.708, 6.336, 10.188], [10.237, 7.37, 6.869], [11.73, 9.931, 0.513], [14.456, 7.893, 11.482], [0.282, 3.211, 1.387], [10.291, 15.055, 5.932], [7.331, 3.416, 0.25], [5.236, 12.686, 9.835], [2.879, 12.998, 9.515], [8.148, 9.67, 0.699], [12.468, 15.224, 6.826], [2.629, 1.695, 3.835], [12.182, 1.415, 10.891], [3.577, 8.544, 5.903], [9.096, 9.29, 9.278], [0.27, 2.963, 12.84], [9.604, 3.449, 12.549], [14.686, 1.726, 5.224], [7.337, 2.14, 2.22], [7.184, 15.008, 7.299], [4.919, 1.177, 4.116], [6.432, 6.41, 0.948], [6.454, 14.715, 9.518], [14.96, 5.219, 13.354], [4.354, 8.917, 3.669], [2.427, 11.418, 1.555], [11.233, 9.3, 2.733], [2.292, 12.924, 13.323], [3.849, 6.625, 8.993]], "Te": [[12.989, 5.88, 11.917], [1.337, 15.057, 2.878], [12.824, 2.416, 6.861], [2.318, 8.962, 2.178], [2.602, 3.31, 11.898], [9.435, 5.131, 6.134], [5.28, 5.408, 10.7], [7.07, 8.819, 10.692], [8.788, 8.633, 2.951], [1.979, 0.053, 9.28], [9.862, 1.99, 2.626], [11.815, 12.503, 0.57], [14.598, 5.4, 0.571], [15.225, 13.1, 14.188], [13.593, 9.972, 12.611], [7.549, 4.727, 8.227], [13.759, 2.816, 3.138], [11.988, 11.331, 4.048], [13.906, 8.866, 15.11], [14.701, 9.048, 9.225], [3.321, 8.95, 9.806], [4.961, 14.911, 6.143], [6.245, 3.311, 4.186], [5.593, 1.731, 10.11], [0.229, 1.425, 14.852], [6.087, 11.602, 11.873], [5.004, 6.658, 6.767], [9.922, 9.117, 14.287], [11.802, 0.537, 13.211], [9.517, 13.018, 14.433], [1.428, 11.853, 11.233], [5.925, 0.052, 2.084], [1.974, 11.956, 7.388], [5.56, 6.709, 3.324], [13.597, 5.892, 7.025], [11.732, 3.182, 13.99], [3.96, 14.821, 13.086], [12.873, 10.17, 6.495], [8.546, 14.645, 10.93], [8.762, 5.817, 12.49], [12.315, 14.462, 9.387], [5.222, 4.632, 14.932], [8.784, 1.604, 6.771], [5.91, 11.434, 7.715], [1.118, 8.163, 5.512], [0.015, 12.193, 1.515], [2.569, 3.705, 2.303], [7.659, 12.138, 0.992], [8.53, 9.225, 6.81], [1.638, 2.496, 6.041], [7.976, 1.828, 13.671], [14.511, 2.337, 10.581], [8.999, 13.056, 6.945], [10.728, 11.067, 10.137], [6.146, 8.537, 14.955], [3.65, 11.277, 14.64], [3.52, 12.826, 3.387], [1.622, 5.389, 8.888], [5.771, 10.97, 3.558], [1.274, 7.091, 12.681], [10.299, 2.933, 10.156], [14.423, 14.469, 5.337], [8.781, 5.367, 1.05], [10.69, 7.309, 9.362], [10.199, 14.669, 3.432], [12.596, 7.29, 3.434]]}}, "run_times": ["melt and quench on a learned NEP in LAMMPS, and an anneal on PET-MAD-S 1.6, 6 runs (100 atoms): 992 to 1,438 s each on 4 vCPUs (AMD EPYC).", "r²SCAN+rVV10 relaxation in VASP, 6 runs (100 atoms): 661 to 2,098 s each on 16 vCPUs (AMD EPYC, Intel Xeon).", "r²SCAN response to a field in VASP, 4 runs (100 atoms): 1,040 to 3,485 s each on 16 vCPUs (AMD EPYC, Intel Xeon).", "r²SCAN+rVV10 force constants in VASP, 4 runs (100 atoms): 729 to 1,622 s each on 16 vCPUs (AMD EPYC, Intel Xeon).", "r²SCAN+rVV10 elastic constants in VASP, 6 runs (100 atoms): 827 to 1,569 s each on 16 vCPUs (AMD EPYC, Intel Xeon).", "HSE06 levels in VASP, 4 runs (100 atoms): 139 to 400 s each on 16 vCPUs (AMD EPYC, Intel Xeon).", "r²SCAN optical spectrum in VASP, 4 runs (100 atoms): 424 to 1,077 s each on 16 vCPUs (AMD EPYC, Intel Xeon)."]}